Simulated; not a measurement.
{"formula": "BaSr2CaSb2O", "space_group": "I4mm", "property": "lattice thermal conductivity", "of": {"temperature_K": 600}, "method": {"name": "the phonons' Boltzmann equation with three-phonon, four-phonon and isotope scattering, and wave-like tunnelling between branches, on forces from r²SCAN+rVV10", "program": "The DFT code, phono3py 4.13 and FourPhonon 1.3, with our own scripts for the force constants", "known_error": "In our test of r²SCAN near 300 K on 7 crystals with such strongly damped phonons, it was typically a factor of 1.4 from the measured value, and mostly too low."}, "notes": ["The crystal is taken as perfectly ordered, and any mixing of its elements on one kind of site, as in a solid solution, would usually lower the conductivity, and greatly if their masses differ widely.", "The conductivity is a mean over directions, for the perfect lattice as it is at 0 K, whether or not that survives to this temperature.", "The force constants were fitted to the forces in 148 randomly displaced supercells, with Born charges found by perturbation theory with r²SCAN.", "The strongest bonds set the cubic forces' share, which says little of a loosely held atom.", "The carriers' medians are weighted by the heat that each mode carries, and that of the free path needn't be the product of the other two. These medians follow whichever modes still carry the heat, so more scattering can raise them.", "The carriers' speed along a direction is only its part that way, and the figures that name no direction are of the mean.", "Branches are counted from the lowest at each wavevector.", "The phonons' mesh has 1,350 wavevectors, and a listed mode's share of the heat is that of all its equivalent wavevectors together. The modes nearest Γ also stand for the longer waves that the mesh misses, so their shares, and those of the lowest frequencies, depend on the mesh. The four-phonon rates are sampled at random, so the lifetime and share of a mode that is scattered mostly that way can be far off.", "Tunnelling between branches is in the conductivity, and is left out of the shares of the heat and of the medians.", "An element's sites are numbered in the order in which the structure lists them.", "Wavevectors q are in the reciprocal axes of the conventional cell.", "The values leave out spin–orbit coupling.", "The remaining notes are on the crystal's structure and ground state.", "The gap in r²SCAN+rVV10 is typically 20 to 30% too narrow, by our tests.", "With spin–orbit coupling a gap in r²SCAN+rVV10 is usually too narrow, so it needn't be nearer the real one than the gap without."], "caution": "Some of these results are doubtful; see the notes after them.", "structure": {"cell": {"a": 4.958, "c": 17.539}, "sites": [["Ba", "2a", 0, 0, 0], ["Sr", "4b", 0, 0.5, 0.182], ["Ca", "2a", 0, 0, 0.336], ["Sb", "2a", 0, 0, 0.5421], ["Sb", "2a", 0, 0, 0.8123], ["O", "2a", 0, 0, 0.2039]], "relaxed_in": "r²SCAN+rVV10", "starting_structure": "a calculated one from the Open Quantum Materials Database"}, "values": {"conductivity_W_per_m_K": 1.1, "conductivity_by_axis_W_per_m_K": {"a": 1.4, "b": 1.4, "c": 0.57}, "isotopically_pure_conductivity_W_per_m_K": 1.1, "conductivity_in_100_nm_grains_W_per_m_K": 0.91, "conductivity_by_axis_within_one_100_nm_grain_W_per_m_K": {"a": 1.1, "b": 1.1, "c": 0.43}, "frequency_below_which_heat_is_carried_in_100_nm_grains_cm-1": {"50%": 48, "90%": 148}, "percent_of_heat_by_the_lowest_three_branches_in_100_nm_grains": 68, "lattice_thermal_diffusivity_mm2_per_s": 0.84, "isochoric_heat_capacity_MJ_per_m3_K": 1.33, "heat_carriers": {"median_free_path_nm": 12, "median_speed_km_per_s": 2.1, "median_lifetime_ps": 5.1, "percent_of_heat_capacity_that_carries_half_the_heat": 1.1}, "heat_carriers_along_the_best_direction": {"median_speed_km_per_s": 1.6, "median_lifetime_ps": 4.2, "percent_of_heat_capacity_that_carries_half_the_heat": 1.0}, "heat_carriers_along_the_worst_direction": {"median_speed_km_per_s": 1.7, "median_lifetime_ps": 12, "percent_of_heat_capacity_that_carries_half_the_heat": 0.12}, "frequency_below_which_heat_is_carried_cm-1": {"50%": 41, "90%": 134}, "percent_of_heat_by_frequency_cm-1": {"0 to 25": 29, "25 to 50": 33, "50 to 75": 17, "75 to 100": 5, "100 to 125": 5, "125 to 150": 4, "150 to 175": 2, "175 to 200": 0, "200 to 225": 1, "over 225": 5}, "percent_of_heat_by_branch": {"1": 25, "2": 24, "3": 24, "4": 3, "5": 3, "6": 2, "7 to 21": 19}, "modes_that_carry_the_most_heat": [{"branch": 1, "at": "q = (1/15, 0, 0)", "equivalent_wavevectors": 4, "frequency_cm-1": 10, "speed_km_per_s": 2.2, "lifetime_ps": 100, "percent_of_heat": 4.8}, {"branch": 3, "at": "q = (1/15, 0, 0)", "equivalent_wavevectors": 4, "frequency_cm-1": 19, "speed_km_per_s": 4.2, "lifetime_ps": 25, "percent_of_heat": 4.0}, {"branch": 3, "at": "q = (1/15, 0, 1/3)", "equivalent_wavevectors": 8, "frequency_cm-1": 28, "speed_km_per_s": 3.5, "lifetime_ps": 12, "percent_of_heat": 3.1}, {"branch": 3, "at": "q = (2/15, 1/15, 1/3)", "equivalent_wavevectors": 16, "frequency_cm-1": 46, "speed_km_per_s": 3.5, "lifetime_ps": 5.7, "percent_of_heat": 2.0}, {"branch": 1, "at": "q = (1/15, 1/15, 0)", "equivalent_wavevectors": 4, "frequency_cm-1": 14, "speed_km_per_s": 2.2, "lifetime_ps": 51, "percent_of_heat": 2.0}, {"branch": 1, "at": "q = (1/15, 0, 1/3)", "equivalent_wavevectors": 8, "frequency_cm-1": 17, "speed_km_per_s": 2.1, "lifetime_ps": 21, "percent_of_heat": 2.0}, {"branch": 2, "at": "q = (1/15, 0, 1/3)", "equivalent_wavevectors": 8, "frequency_cm-1": 18, "speed_km_per_s": 2.3, "lifetime_ps": 17, "percent_of_heat": 1.9}, {"branch": 3, "at": "q = (1/15, 1/15, 1/3)", "equivalent_wavevectors": 8, "frequency_cm-1": 33, "speed_km_per_s": 3.6, "lifetime_ps": 8.1, "percent_of_heat": 1.9}], "heat_capacity_weighted_anharmonic_linewidth_percent_of_frequency": 5.5, "that_linewidth_without_four_phonon_scattering_percent": 3.1, "cubic_forces_at_classical_thermal_displacements_percent_of_harmonic": 24, "four_phonon_percent_of_heat_carrying_phonons_scattering": 16, "tunnelling_percent_of_conductivity": 14}, "ground_state": {"method": "r²SCAN+rVV10", "program": "dft", "energy_above_hull_meV_per_atom": 80, "magnetic_order": "none"}, "notes_on_the_results": {"notes": ["The conductivity would be 22% higher without four-phonon scattering, and 1% lower in the relaxation-time approximation.", "Our own correction for the longest sound waves, which phono3py's mesh samples poorly, gives 10% of the conductivity.", "The grains' walls are taken to scatter every phonon. The conductivity in grains includes 0.16 W/(m K) of tunnelling, which was calculated again with the walls' scattering added to the modes' widths. The values by axis within one grain include tunnelling.", "Tunnelling isn't calculated again for the mean values without four-phonon scattering and with one isotope of each element, but is held at 0.16 W/(m K).", "By the fitted force constants, the lowest optical mode at Γ is 57 cm⁻¹, moving the atoms mostly perpendicular to c, with 44% of its kinetic energy on Sb (32% on Sb2 and 12% on Sb1), 43% on Ba and 12% on Sr; and the lowest mode of the waves that double the cell, at the zone-boundary point q = (0, 0, 1), is 28 cm⁻¹, moving the atoms mostly perpendicular to c, with 44% of its kinetic energy on Sb (24% on Sb2 and 20% on Sb1), 30% on Sr and 22% on Ba. Under 40 cm⁻¹ the fit can be off by tens of cm⁻¹, and can hide a weak instability. A mode can be low because its atoms are heavy, so these shares needn't show which atom is held most loosely.", "At 600 K its phonons are strongly damped. Heat then also shifts their frequencies, which is left out, and can change the value by a third or more.", "A separate calculation of its harmonic spectrum, by frozen waves, found no imaginary mode at its own wavevectors."]}, "run_times": {"this_property": ["Drawing of randomly displaced supercells: 1 s on 4 vCPUs (Intel Xeon).", "r²SCAN+rVV10 single point, 120 runs: from 5 s (28 atoms, 2×2×2 k-mesh) to 27 s (35 atoms, 8 k-points) on 16 vCPUs, summing to 23 min.", "r²SCAN+rVV10 single point, 32 runs (21 atoms, 12 k-points): 17 to 35 s each on 4 vCPUs, summing to 12 min.", "r²SCAN DFPT permittivity and Born charges with their ground state (7 atoms, 100 k-points, 600-point k-mesh for the density and further k-points of its own for the field's response): 55 s on 16 vCPUs (AMD EPYC).", "phono3py and FourPhonon, phonon Boltzmann transport with three-phonon scattering and randomly sampled four-phonon processes, after a fit of force constants to given forces (7 atoms, 1,350 three-phonon q-points): 6.5 min on 16 vCPUs (AMD EPYC).", "Together these used 8.8 vCPU-hours."]}}